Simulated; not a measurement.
{"formula": "Pb3Te2I2", "space_group": "C2/m", "property": "spin–orbit splittings at the band edges", "method": {"name": "r²SCAN with spin–orbit coupling", "program": "dft", "known_error": "In our tests on 11 semiconductors with no atom heavier than tellurium, r²SCAN's split-off energies were typically 5% under the measured ones (in Carrier and Wei, arXiv:cond-mat/0403409), while its gaps are usually too narrow, and its spin splittings have had only one test against measurement (Sakano et al., arXiv:1205.3005)."}, "notes": ["The bands, and so the gap, were made self-consistent with spin–orbit coupling, with no atom moved.", "The crystal has an inversion, which with time reversal keeps every level twofold, so no band's spins are split.", "Coordinates of k are in the reciprocal axes of the conventional cell.", "The remaining notes are on the crystal's structure and ground state.", "Without spin–orbit coupling, the gap in r²SCAN+rVV10 of a compound of Pb, Bi or Po can be far wider than the real one, as it is in PbTe and Bi₂Te₃.", "With spin–orbit coupling a gap in r²SCAN+rVV10 is usually too narrow, so it needn't be nearer the real one than the gap without."], "values": {"r²SCAN_gap_without_the_coupling_eV": 1.48, "r²SCAN_gap_with_the_coupling_eV": 0.62, "valence_top_at": "zone-boundary point k = (1, 0, −0.5)", "conduction_bottom_at": "zone-boundary point k = (1, 0, 0)", "valence_spin_splitting_meV": 0, "valence_spin_splitting_coefficient_α_eV_Å": 0, "conduction_spin_splitting_meV": 0, "conduction_spin_splitting_coefficient_α_eV_Å": 0}, "structure": {"cell": {"a": 15.104, "b": 4.577, "c": 7.922, "beta": 98.75}, "sites": [["Pb", "2a", 0, 0, 0], ["Pb", "4i", 0.2554, 0, 0.7725], ["Te", "4i", 0.374, 0, 0.1263], ["I", "4i", 0.1162, 0, 0.3774]], "relaxed_in": "r²SCAN+rVV10", "starting_structure": "a calculated one from the Alexandria database"}, "ground_state": {"method": "r²SCAN+rVV10", "program": "dft", "energy_above_hull_meV_per_atom": 27, "magnetic_order": "none"}, "notes_on_the_results": {"notes": ["Without the coupling, neither edge is a threefold level that lies clear of the other bands, so no split-off energy is given."]}, "run_times": {"this_property": ["r²SCAN single point, 2 runs (7 atoms): 8 s (36 k-points) and 16 s (128 k-points) on 4 vCPUs (Intel Xeon).", "r²SCAN single point with band energies, 4 runs (7 atoms, 36 k-points): from 10 s (bands at 10 k-points) to 21 s (bands at 60 k-points) on 4 vCPUs (Intel Xeon), summing to 57 s.", "r²SCAN+SOC single point with band energies (7 atoms, 36 k-points, with a search for the band edges over many further k-points): 6 s on 16 vCPUs (AMD EPYC).", "Together these used 7.0 vCPU-minutes."]}}